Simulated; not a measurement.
{"formula": "Pd12SnSb3", "space_group": "P4/mmm", "property": "plasma frequency and Fermi velocity", "method": {"name": "r²SCAN", "program": "The DFT code and BoltzTraP2 26.3.1", "known_error": "In our tests on 28 metals, its plasma frequencies missed the measured ones by 13% in the median and were mostly too high, most of all in the magnets Fe and FeSn, at 1.7 and 2.6 times the measured."}, "notes": ["BoltzTraP2 interpolated the bands from 540 irreducible k-points. The sums over the Fermi surface are at 300 K, without spin–orbit coupling. The plasma frequency is Drude's, unscreened. All electrons are taken to have one mean free path λ, which isn't calculated. Correlations that make electrons heavier are left out."], "values": {"plasma_frequency_eV": 3.75, "rms_fermi_velocity_1e5_m_per_s": 3.71, "resistivity_times_mean_free_path_1e-16_ohm_m2": 14.4, "lowest_plasma_frequency_eV": 3.29, "highest_plasma_frequency_eV": 3.96, "resistivity_times_mean_free_path_along_best_axis_1e-16_ohm_m2": 12.6, "resistivity_times_mean_free_path_along_worst_axis_1e-16_ohm_m2": 20.6}, "structure": {"cell": {"a": 4.018, "c": 16.052}, "sites": [["Pd", "1a", 0, 0, 0], ["Pd", "1b", 0, 0, 0.5], ["Pd", "2g", 0, 0, 0.2503], ["Pd", "4i", 0, 0.5, 0.1246], ["Pd", "4i", 0, 0.5, 0.3747], ["Sn", "1c", 0.5, 0.5, 0], ["Sb", "1d", 0.5, 0.5, 0.5], ["Sb", "2h", 0.5, 0.5, 0.2487]], "relaxed_in": "r²SCAN", "starting_structure": "a calculated one from the Alexandria database"}, "ground_state": {"method": "r²SCAN", "program": "dft", "energy_above_hull_meV_per_atom": 55, "magnetic_order": "none"}, "notes_on_the_results": {"notes": ["The plasma frequency is 3.96 eV in the ab plane and 3.29 along c, with a root mean square of 3.75. On their own k-mesh, these sums have 0.63 states per eV and atom at the Fermi level.", "The resistivity times λ is 12.6 × 10⁻¹⁶ Ω m² in the ab plane and 20.6 along c, with a harmonic mean of 14.4."]}, "run_times": {"this_property": ["r²SCAN single point with band energies, 7 runs (16 atoms, 196 k-points): from 14 s (bands at 90 k-points) to 88 s (bands at 320 k-points) on 16 vCPUs (Intel Xeon), summing to 5.2 min.", "BoltzTraP2, band interpolation and Boltzmann transport, 4 runs (16 atoms, 10 bands): from 6 s (40 irreducible k-points) to 9 s (540 irreducible k-points) on 4 vCPUs (AMD EPYC), summing to 29 s.", "Together these used 85 vCPU-minutes."]}}